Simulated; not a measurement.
{"formula": "Y2O3", "space_group": "Ia-3", "property": "relaxed structure and ground state", "method": {"name": "r²SCAN", "program": "dft", "in_general": "The crystal is relaxed with density functional theory in a plane-wave PAW code, using r²SCAN, a meta-GGA functional, with spin. DFT starts from a learned potential's guess (PET-MAD or PET-OMat) where that lies near the starting structure, and from the starting structure too where the guess goes far. A few collinear magnetic orders are tried wherever a moment survives, and the relaxation keeps the starting symmetry unless such an order lowers it. All this is at 0 K, for perfectly ordered crystals, without zero-point energy, spin–orbit coupling, a Hubbard U or long-range dispersion forces."}, "values": {"volume_Å3_per_atom": 14.93, "density_g_per_cm3": 5.02, "formation_energy_eV_per_atom": -3.871, "cohesive_energy_eV_per_atom": 7.22, "band_gap_eV": 4.67, "least_direct_gap_eV": 4.7, "magnetic_order": "none"}, "structure": {"cell": {"a": 10.61}, "sites": [["Y", "8a", 0, 0, 0], ["Y", "24d", 0.2825, 0, 0.25], ["O", "48e", 0.0983, 0.1408, 0.6299]], "relaxed_in": "r²SCAN", "starting_structure": "a measured one from the Crystallography Open Database", "before_relaxation": {"space_group": "Ia-3", "cell": {"a": 10.604}, "sites": [["Y", "8a", 0, 0, 0], ["Y", "24d", 0.2824, 0, 0.25], ["O", "48e", 0.0985, 0.1405, 0.6306]]}}, "measured": ["Measured at 295 K: a = 10.604 Å (Ferreira et al., Journal of Synchrotron Radiation, 2005; COD 1513300). The relaxed volume is 0.2% larger. In the measured cell, the relaxed fractional coordinates put every atom within 0.01 Å of its measured place."], "notes_on_the_results": {"notes": ["Relaxed Y₂O₃: space group Ia-3, 40 atoms in the primitive cell, 14.93 Å³ per atom, 5.02 g/cm³", "Neighbours: Y1 has 6 O at 2.28 Å [YO₆ octahedron, angles 80 to 100°]. Y2 has 6 O (2 at 2.25, 2 at 2.27 and 2 at 2.34 Å). O has 4 Y at 2.25 to 2.34 Å. The shortest Y–Y distance is 3.52 Å.", "Formation energy: −3.871 eV per atom, from hcp Y (space group P6_3/mmc, ferromagnetic in r²SCAN, unlike the real metal; the moments lower it by about 40 meV per atom) and O₂ molecules.", "Magnetism: no moments survive from a start with parallel spins.", "Band gap (r²SCAN): 4.67 eV, indirect, from a point near k = (0.53, 0, 0) to Γ. The least direct gap is 4.70 eV, at Γ. Here k is in the reciprocal axes of the conventional cell."]}, "run_times": {"this_calculation": ["The learned potential PET-MAD, first guess at the structure, which DFT may not use (40 atoms): 13 s on 4 vCPUs (AMD EPYC).", "r²SCAN single point, 2 runs (40 atoms): 15 s (4×4×4 k-mesh) and 53 s (3×3×3 k-mesh, spin-polarised) on 4 vCPUs.", "r²SCAN relaxation (40 atoms, 3×3×3 k-mesh, 4 steps): 12 s on 16 vCPUs (AMD EPYC).", "r²SCAN single point with band energies, 2 runs (40 atoms, 3×3×3 k-mesh): 2 s (bands at 12 k-points) and 3 s (bands at 26 k-points) on one H100 GPU.", "Together these used 8.6 vCPU-minutes and 5 s of an H100."]}}